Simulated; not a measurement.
{"formula": "SrGeO2S", "space_group": "Cmcm", "property": "orbital make-up of the electronic states", "method": {"name": "r²SCAN, with Löwdin's projections of the states", "program": "our DFT code", "known_error": "In our tests on 61 crystals, our DFT code and VASP agreed within 0.05 eV on a centre and 1 point on a share nine times in ten, but another choice of orbitals often changes a share by 10 to 60% of itself, and typically moves a centre by 0.1 eV, or by 0.3 for an early metal's d and 0.7 for a metal's p."}, "notes": ["Our DFT code projects the states on free atoms' orbitals, made orthogonal by Löwdin's method, and our own script averages over energy, so counts and shares are approximate.", "A shell's centre is the mean energy of the middle 80% of its filled states, over all its element's atoms, and its marks are the means around their 10% and 90% points. Its count includes its share of the bonds, so a formally empty shell has one too.", "Energies are from the valence-band top, and states are counted down to −12 eV, or −17 for Ge 4s. A shell may have gaps between its marks, so its centre is a mean and needn't be a level. Weight in a distant band can pull a mark far out, and the centre too.", "The shares of the highest filled and the lowest empty state are means over any states that are degenerate with them. Those within 0.3 eV can differ, since a flatter band nearby can outweigh that state.", "The empty d shell of Sr is projected on for the shares, and not for the counts.", "The d shell of Sr is wide enough to take in part of the neighbours' states, so its weight in the filled states can be too high.", "The remaining notes are on the crystal's structure and ground state.", "The gap in r²SCAN is typically 20 to 30% too narrow, by our tests."], "caution": "Some of these results are doubtful; see the notes after them.", "structure": {"cell": {"a": 5.899, "b": 11.498, "c": 5.277}, "sites": [["Sr", "4c", 0, 0.1374, 0.25], ["Ge", "4c", 0, 0.5385, 0.25], ["O", "8e", 0.2892, 0, 0], ["S", "4c", 0, 0.7307, 0.25]], "relaxed_in": "r²SCAN", "starting_structure": "a calculated one from the Alexandria database"}, "values": {"filled_shells": {"Ge 4s": {"electrons_per_atom": 0.7, "centre_eV": -8.14, "lower_mark_eV": -11.7, "upper_mark_eV": -6.0}, "Ge 4p": {"electrons_per_atom": 1.2, "centre_eV": -5.04, "lower_mark_eV": -11.0, "upper_mark_eV": -2.5}, "O 2p": {"electrons_per_atom": 5.1, "centre_eV": -3.09, "lower_mark_eV": -6.3, "upper_mark_eV": -1.2}, "S 3p": {"electrons_per_atom": 5.0, "centre_eV": -1.17, "lower_mark_eV": -3.4, "upper_mark_eV": -0.2}}, "shares_within_0.3_eV_of_the_valence_band_top_percent": {"S 3p": 83, "O 2p": 8, "Sr 4d": 6, "Ge 4p": 1, "the rest": 2}, "shares_within_0.3_eV_of_the_conduction_band_bottom_percent": {"Ge 4s": 25, "O 2p": 11, "Sr 4d": 7, "S 3p": 4, "Ge 4p": 3, "the rest": 50}, "shares_of_the_highest_filled_state_percent": {"S 3p": 83, "O 2p": 11, "Sr 4d": 4, "the rest": 1}, "shares_of_the_lowest_empty_state_percent": {"Ge 4s": 24, "O 2p": 9, "Sr 4d": 5, "S 3p": 3, "Ge 4p": 3, "the rest": 57}}, "ground_state": {"method": "r²SCAN", "program": "our DFT code", "energy_above_hull_meV_per_atom": 82, "magnetic_order": "none"}, "notes_on_the_results": {"notes": ["What a shell has below the lowest energy that is counted, as in the 2s bands of N, O and F, is left out, so its count can be short. That limit may run through a band here, so the marks and centres of Ge 4p may depend on it.", "The rest of the states lies in shells that aren't named, such as most elements' outer s, or in no orbital, as between the atoms. At the conduction-band bottom it is so large that the named shells are a poor description. Most metals' empty p shells aren't projected on, so their neighbours' counts and shares take in part of that weight."]}, "run_times": {"this_property": ["Our DFT code, r²SCAN single point with density of states, 2 runs (10 atoms, 5×5×5 k-mesh, 11×11×11 k-mesh for the density of states): 13 to 23 s each on 16 vCPUs (Intel Xeon).", "Of these, the runs added for the analysis of the shells (methods run: r²SCAN) used 3.5 vCPU-minutes.", "Of these, the runs added for the analysis of the band edges (methods run: r²SCAN) used 6.1 vCPU-minutes.", "A calculation may also rest on runs that weren't added for it."]}}